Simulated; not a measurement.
{"formula": "YNbN2", "space_group": "P6_3/mmc", "property": "phonon spectrum", "method": {"name": "harmonic phonons by finite displacements in r²SCAN", "program": "The DFT code for the forces and phonopy 4.13 for the interpolation, with our own scripts for the force constants and sums", "known_error": "In our tests on crystals that r²SCAN makes metals without moments, the entropy at 298 K was typically 2% from the measured one and at worst 13% too low (13 crystals), the highest optical frequency at Γ, without any longitudinal shift, typically 4% and at worst 14% (14), and the zone's boundary wasn't tested."}, "notes": ["The force constants are from frozen waves at 8 distinct wavevectors, on a superlattice that is at least 12 Å across.", "The electrons are smeared by 0.15 eV, which weakens any anomaly that comes from the Fermi surface.", "The sums over the modes are given whether or not the crystal survives to each temperature, and leave out anharmonicity, thermal expansion and the electrons' part.", "The k-points can move a metal's low modes far: in our tests a denser mesh raised one by half in one metal, and made a large imaginary one real in another.", "An instability that the Fermi surface causes between the calculated wavevectors could be missed, as could a weak one to a uniform strain.", "The Debye temperature is that of a Debye spectrum with the same mean frequency, and can lie far from the usual one, which rests on the sound waves.", "The dispersion's lines are in the reciprocal axes of the conventional cell, and run from Γ up to the wave that doubles the primitive cell. A point with * is interpolated, which is least sure for the lowest branches, and can make a real mode imaginary."], "caution": "Some of these results are doubtful; see the notes after them.", "structure": {"cell": {"a": 3.188, "c": 11.062}, "sites": [["Y", "2a", 0, 0, 0], ["Nb", "2c", "1/3", "2/3", 0.25], ["N", "4f", "1/3", "2/3", 0.632]], "relaxed_in": "r²SCAN", "starting_structure": "a calculated one, made by putting other elements into a structure from the Materials Project or the Crystallography Open Database and relaxing it with the learned potential PET-OMat"}, "values": {"has_imaginary_modes": false, "highest_frequency_cm-1": 672, "optical_frequencies_at_gamma_cm-1": [116, 116, 133, 133, 165, 165, 225, 243, 264, 481, 481, 504, 504, 509, 509, 530, 530, 558, 596, 656, 672], "frequencies_at_zone_boundary_cm-1": {"A": [70, 70, 70, 70, 126, 126, 156, 156, 156, 156, 302, 302, 488, 488, 488, 488, 524, 524, 524, 524, 602, 602, 663, 663], "M": [148, 159, 185, 186, 228, 230, 249, 257, 263, 265, 298, 310, 481, 492, 492, 499, 504, 514, 522, 527, 550, 553, 594, 616], "L": [154, 154, 185, 185, 229, 229, 251, 251, 266, 266, 304, 304, 486, 486, 495, 495, 509, 509, 525, 525, 551, 551, 606, 606]}, "dispersion_cm-1": {"(ζ, 0, 0)": {"ζ = 0": [0, 0, 0, 116, 116, 133, 133, 165, 165, 225, 243, 264, 481, 481, 504, 504, 509, 509, 530, 530, 558, 596, 656, 672], "ζ = 1/8*": [68, 72, 117, 128, 147, 149, 151, 175, 187, 227, 237, 261, 483, 485, 507, 508, 508, 521, 532, 532, 545, 585, 648, 650], "ζ = 1/4": [127, 129, 155, 162, 183, 194, 198, 208, 230, 241, 250, 257, 486, 486, 504, 509, 516, 518, 519, 534, 552, 565, 614, 631], "ζ = 3/8*": [150, 154, 171, 177, 214, 220, 231, 250, 256, 256, 286, 289, 481, 490, 498, 499, 507, 514, 521, 531, 554, 557, 597, 618], "ζ = 1/2": [148, 159, 185, 186, 228, 230, 249, 257, 263, 265, 298, 310, 481, 492, 492, 499, 504, 514, 522, 527, 550, 553, 594, 616]}, "(ζ, ζ, 0)": {"ζ = 0": [0, 0, 0, 116, 116, 133, 133, 165, 165, 225, 243, 264, 481, 481, 504, 504, 509, 509, 530, 530, 558, 596, 656, 672], "ζ = 1/6*": [139, 148, 160, 169, 194, 206, 210, 225, 244, 246, 255, 260, 485, 488, 507, 508, 514, 519, 521, 528, 552, 559, 608, 623], "ζ = 1/4": [157, 158, 202, 213, 232, 242, 244, 249, 259, 268, 281, 284, 478, 480, 504, 504, 514, 516, 518, 525, 552, 553, 599, 601], "ζ = 1/3*": [159, 166, 236, 236, 251, 251, 254, 256, 267, 267, 278, 278, 475, 475, 503, 505, 505, 508, 525, 525, 554, 562, 592, 592], "ζ = 1/2": [148, 159, 185, 186, 228, 230, 249, 257, 263, 265, 298, 310, 481, 492, 492, 499, 504, 514, 522, 527, 550, 553, 594, 616]}, "(0, 0, ζ)": {"ζ = 0": [0, 0, 0, 116, 116, 133, 133, 165, 165, 225, 243, 264, 481, 481, 504, 504, 509, 509, 530, 530, 558, 596, 656, 672], "ζ = 1/8*": [18, 18, 37, 110, 110, 137, 137, 165, 165, 202, 263, 271, 482, 482, 501, 501, 512, 512, 530, 530, 563, 598, 657, 672], "ζ = 1/4*": [36, 36, 71, 98, 98, 144, 144, 163, 163, 174, 284, 285, 483, 483, 496, 496, 516, 516, 529, 529, 575, 602, 658, 671], "ζ = 3/8*": [54, 54, 85, 85, 100, 150, 150, 150, 160, 160, 297, 298, 485, 485, 492, 492, 520, 520, 527, 527, 591, 605, 660, 668], "ζ = 1/2": [70, 70, 70, 70, 126, 126, 156, 156, 156, 156, 302, 302, 488, 488, 488, 488, 524, 524, 524, 524, 602, 602, 663, 663]}}, "density_of_states": {"bin_width_cm-1": 40, "percent_of_modes": [0, 0, 2, 9, 9, 11, 15, 4, 0, 0, 0, 1, 23, 15, 4, 5, 1]}, "mean_frequency_cm-1": 373, "mean_frequency_by_element_cm-1": {"Y": 211, "Nb": 239, "N": 520}, "debye_temperature_of_the_mean_frequency_K": 715, "widest_gap_cm-1": 165, "branch_groups": [{"branches": 12, "range_cm-1": [0, 310], "kinetic_energy_percent": {"Y": 48, "Nb": 48}}, {"branches": 12, "range_cm-1": [475, 672], "kinetic_energy_percent": {"N": 96}}], "zero_point_energy_meV_per_atom": 69.3, "vibrational_free_energy_meV_per_atom": {"50 K": 69, "100 K": 68, "200 K": 62, "298 K": 48, "600 K": -30, "1000 K": -189}, "vibrational_entropy_J_per_K_mol_atoms": {"50 K": 0.5, "100 K": 3.1, "200 K": 10.2, "298 K": 16.9, "600 K": 31.8, "1000 K": 43.9}, "isochoric_heat_capacity_J_per_K_mol_atoms": {"50 K": 1.6, "100 K": 6.5, "200 K": 14.4, "298 K": 18.8, "600 K": 23.1, "1000 K": 24.2}, "isochoric_specific_heat_at_298_K_J_per_g_K": 0.358, "mean_on_site_force_constant_N_per_m": {"Y": 266, "Nb": 342, "N": 228}, "rms_displacement_along_one_axis_at_298_K_Å": {"Y": 0.052, "Nb": 0.045, "N": 0.059}, "rms_displacement_along_one_axis_at_0_K_Å": {"Y": 0.032, "Nb": 0.029, "N": 0.05}, "rms_displacement_by_axis_at_298_K_Å": {"Y": {"c": 0.058, "perpendicular to c": 0.05}, "Nb": {"c": 0.042, "perpendicular to c": 0.046}, "N": {"c": 0.057, "perpendicular to c": 0.06}}}, "ground_state": {"method": "r²SCAN", "program": "dft", "energy_above_hull_meV_per_atom": 0, "magnetic_order": "none"}, "notes_on_the_results": {"notes": ["The zone's boundary is listed only where a wave doubles the cell. The softest mode there has 49% of its kinetic energy on Y, 40% on Nb and 11% on N, and moves the atoms mostly perpendicular to c. Y moves furthest.", "It's calculated as a metal, without LO–TO splitting, so if the real crystal has a gap, the top of each band of modes may be too low.", "The remaining notes are on the crystal's structure and ground state.", "In r²SCAN, a gap as narrow as this crystal's is often half the real one, or less."]}, "run_times": {"this_property": ["r²SCAN single point (8 atoms, 1,536 k-points): 16 s on 4 vCPUs (AMD EPYC).", "r²SCAN single point, 32 runs: from 23 s (8 atoms, 1,536 k-points) to 2.4 min (32 atoms, 384 k-points) on 16 vCPUs (AMD EPYC), summing to 38 min.", "phonopy, phonon spectrum and thermal properties from given force constants (8 atoms): 2 s on 4 vCPUs (AMD EPYC).", "phonopy, phonon density of states from given force constants (8 atoms): 2 s on 4 vCPUs (AMD EPYC).", "phonopy, phonon dispersion from given force constants (8 atoms): 2 s on 4 vCPUs (AMD EPYC).", "Together these used 10 vCPU-hours."]}}